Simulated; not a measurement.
{"formula": "CaNiCu2Ga4", "space_group": "R-3m", "property": "orbital make-up of the electronic states", "method": {"name": "r²SCAN, with Löwdin's projections of the states", "program": "our DFT code", "known_error": "In our tests on 61 crystals, our DFT code and VASP agreed within 0.05 eV on a centre and 1 point on a share nine times in ten, but another choice of orbitals often changes a share by 10 to 60% of itself, and typically moves a centre by 0.1 eV, or by 0.3 for an early metal's d and 0.7 for a metal's p."}, "notes": ["Our DFT code projects the states on free atoms' orbitals, made orthogonal by Löwdin's method, and our own script averages over energy, so counts and shares are approximate.", "A shell's centre is the mean energy of the middle 80% of its filled states, over all its element's atoms, and its marks are the means around their 10% and 90% points. Its count includes its share of the bonds, so a formally empty shell has one too.", "Energies are from the Fermi level, and states are counted down to −12 eV, or −17 for Ga 4s and Ga 4p. A shell may have gaps between its marks, so its centre is a mean and needn't be a level. Weight in a distant band can pull a mark far out, and the centre too.", "Densities of states are of both spins, and are converged to about 5%, except beside narrow peaks and in dips. Those at the Fermi level are averaged over about 0.1 eV, so beside a steep edge they take in its tail.", "The rest of the states lies in shells that aren't named, such as most elements' outer s, or in no orbital, as between the atoms. Most metals' empty p shells aren't projected on, so their neighbours' counts and shares take in part of that weight.", "The empty d shell of Ca is projected on for the shares, and not for the counts.", "The d shell of Ca is wide enough to take in part of the neighbours' states, so its weight at the Fermi level can be too high."], "values": {"filled_shells": {"Ni 3d": {"electrons_per_atom": 8.9, "centre_eV": -2.1, "lower_mark_eV": -3.8, "upper_mark_eV": -1.0}, "Cu 3d": {"electrons_per_atom": 9.7, "centre_eV": -3.74, "lower_mark_eV": -4.7, "upper_mark_eV": -2.6}, "Ga 4s": {"electrons_per_atom": 1.3, "centre_eV": -6.6, "lower_mark_eV": -10.1, "upper_mark_eV": -1.7}, "Ga 4p": {"electrons_per_atom": 2.5, "centre_eV": -3.59, "lower_mark_eV": -8.3, "upper_mark_eV": -0.7}}, "states_at_the_fermi_level_per_eV_per_atom": 0.31, "mean_states_per_eV_per_atom_in_ranges_from_the_fermi_level": {"−1.5 to 0 eV": 0.46, "−0.3 to 0 eV": 0.32, "0 to 0.3 eV": 0.34, "0 to 1.5 eV": 0.26}, "shares_at_the_fermi_level_percent": {"Ga 4p": 49, "Ni 3d": 18, "Ca 3d": 12, "Cu 3d": 7, "Ga 4s": 7, "the rest": 7}, "states_at_the_fermi_level_per_eV_per_atom_of_its_element": {"Ca 3d": 0.31, "Ni 3d": 0.44, "Cu 3d": 0.093, "Ga 4s": 0.041, "Ga 4p": 0.31}}, "structure": {"cell": {"a": 4.082, "c": 27.109}, "sites": [["Ca", "3a", 0, 0, 0], ["Ni", "3b", 0, 0, 0.5], ["Cu", "6c", 0, 0, 0.2298], ["Ga", "6c", 0, 0, 0.1327], ["Ga", "6c", 0, 0, 0.4065]], "relaxed_in": "r²SCAN", "starting_structure": "a calculated one from the Alexandria database"}, "ground_state": {"method": "r²SCAN", "program": "our DFT code", "energy_above_hull_meV_per_atom": 89, "magnetic_order": "none"}, "notes_on_the_results": {"notes": ["Within 1.5 eV of the Fermi level the density of states, per eV and atom and averaged over about 0.1 eV, is highest (0.66) at −1.20 eV. Within 1.5 eV of the Fermi level it is lowest (0.20) at +1.20 eV."]}, "run_times": {"this_property": ["Our DFT code, r²SCAN single point with density of states, 2 runs (8 atoms, 10×10×10 k-mesh, 19×19×19 k-mesh for the density of states): 30 to 35 s each on 16 vCPUs (AMD EPYC).", "Of these, the runs added for the analysis of the shells (methods run: r²SCAN) used 9.3 vCPU-minutes.", "Of these, the runs added for the analysis of the Fermi level (methods run: r²SCAN) used 8.0 vCPU-minutes.", "A calculation may also rest on runs that weren't added for it."]}}